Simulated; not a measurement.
{"formula": "Cs2ZnMnF6", "space_group": "Fm-3m", "property": "refractive index and optical absorption", "method": {"name": "r²SCAN+U by independent particles, moved to HSE06's gap, without excitons, local fields, phonons or spin–orbit coupling", "program": "dft", "known_error": "We have no test on magnets, and in our tests on 54 other crystals with direct gaps over 1.2 eV, it missed the refractive index measured below the gap by 3% on average."}, "notes": ["In a magnet one shift for all transitions is crude, and those within an ion's own shell, which colour many such crystals, are missing.", "The onsets share the error of HSE06's gap. We have no test on such salts of divalent manganese, and in our tests on ten ionic halides without moments, to which it gave 4 to 6 eV, HSE06 was 1.1 to 2.6 eV narrower than the measured band gap.", "The remaining notes are on the crystal's structure and ground state.", "In our tests on five chlorides and bromides, the gap in r²SCAN with a U was up to 1.5 eV too narrow. We have tested no fluoride, whose gap may be several eV too narrow.", "r²SCAN+U can choose the wrong magnetic order, or give one to a crystal that really has none."], "caution": "The crystal's structure or ground state is in some doubt; see the notes after the results.", "values": {"refractive_index_at_long_wavelengths": 1.59, "electronic_permittivity": 2.53, "refractive_index_at_589_nm": 1.6, "abbe_number": 75, "onset_of_direct_absorption_at_1_per_μm_eV": 6.47, "onset_above_band_gap_eV": 1.21, "onset_of_direct_absorption_at_10_per_μm_eV": 7.26, "direct_absorption_at_589_nm_per_μm": 0, "efficiency_of_an_ideal_solar_cell_0.5_μm_thick_by_direct_absorption_percent": 0.0}, "structure": {"cell": {"a": 8.544}, "sites": [["Cs", "8c", 0.25, 0.25, 0.25], ["Zn", "4a", 0, 0, 0], ["Mn", "4b", 0.5, 0.5, 0.5], ["F", "24e", 0.2449, 0, 0]], "relaxed_in": "r²SCAN+U (U = 1.7 eV on Mn)", "starting_structure": "a calculated one from the Alexandria database"}, "ground_state": {"method": "r²SCAN+U", "program": "dft", "energy_above_hull_meV_per_atom": 22, "magnetic_order": "antiferromagnetic"}, "notes_on_the_results": {"notes": ["Every transition is moved up by 1.16 eV, which makes the least direct gap 5.26 eV, as in HSE06. That is also its band gap.", "The transition across r²SCAN+U's least direct gap is forbidden or nearly so: its Kane energy 2|p|²/m is under 0.01 eV. The first transition at that point whose mean Kane energy is 1 eV or more lies 2.32 eV higher.", "Direct absorption that is under 1 per μm, but can still matter in a thick piece, begins at the least direct gap of 5.26 eV.", "Some polarisation reaches 1 per μm at 6.40 eV, and at 6.71 eV all of them do, a spread of 0.31 eV.", "Up to 12 eV, the mean ε₂, smoothed by 0.1 eV, has peaks of 0.49 at 7.3 eV, 1.4 at 9.7 eV and 2.1 at 11.0 eV.", "The remaining notes are on the crystal's structure and ground state.", "Another structure of this formula, one built by analogy with a form of Cs₂NiMnF₆, in space group R3m, lies 22 meV per atom below the crystal."]}, "run_times": {"this_property": ["HSE06 single point with band energies (20 atoms, 3×3×3 k-mesh, bands at 5 k-points, spin-polarised): 74 s on 16 vCPUs (Intel Xeon).", "r²SCAN+U single point with independent-particle optics (20 atoms, 108 k-points, 162 bands, k·p interpolation between the k-points, spin-polarised): 2.9 min on 4 vCPUs (Intel Xeon).", "r²SCAN+U single point with independent-particle optics (20 atoms, 108 k-points, 1 k-point for the optics, 47 empty bands, spin-polarised): 34 s on 16 vCPUs (Intel Xeon).", "Together these used 41 vCPU-minutes."]}}